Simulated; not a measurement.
{"formula": "V2WAl", "space_group": "Ama2", "property": "magnetic ordering temperature, exchange couplings and magnons", "method": {"name": "r²SCAN linear response, with a classical Monte Carlo", "program": "The DFT code and UppASD 6.0.2"}, "notes": ["The spins are turned slightly, with all the electrons free to relax, and the energy is mapped on E = −Σ J e·e over pairs of unit vectors, so a positive J favours parallel spins.", "The Curie–Weiss temperature is much rougher than an ordering temperature, and can have the wrong sign where couplings compete.", "A coupling's neighbours are the number of such pairs that an atom of its first site has, on average.", "An element's sites are numbered as they come in the structure.", "The values leave out spin–orbit coupling."], "caution": "Some of these results are doubtful; see the notes after them.", "values": {"curie_temperature_K": 84, "mean_field_temperature_K": 102, "curie_weiss_temperature_K": 96, "model_keeps_the_order": true, "magnon_bandwidth_meV": null, "mean_spins_with_what_they_induce_μB": {"V1": 0.35, "V2": 0.56}, "chief_couplings": [{"pair": "V1–V1", "distance_Å": 2.4, "neighbours": 2, "J_meV": -3.69}, {"pair": "V1–V1", "distance_Å": 4.81, "neighbours": 2, "J_meV": 1.59}, {"pair": "V1–V2", "distance_Å": 2.88, "neighbours": 2, "J_meV": -2.27}, {"pair": "V1–V2", "distance_Å": 3.1, "neighbours": 2, "J_meV": -1.0}, {"pair": "V1–V2", "distance_Å": 4.55, "neighbours": 2, "J_meV": 1.24}, {"pair": "V2–V2", "distance_Å": 3.01, "neighbours": 2, "J_meV": -0.02}, {"pair": "V2–V2", "distance_Å": 4.52, "neighbours": 4, "J_meV": 1.7}, {"pair": "V2–V2", "distance_Å": 4.87, "neighbours": 2, "J_meV": 5.41}, {"pair": "V2–V2", "distance_Å": 4.87, "neighbours": 2, "J_meV": -0.88}]}, "structure": {"cell": {"a": 4.807, "b": 6.825, "c": 6.95}, "sites": [["V", "4a", 0, 0, 0], ["V", "4b", 0.25, 0.1327, 0.3894], ["W", "4b", 0.25, 0.374, 0.1315], ["Al", "4b", 0.25, 0.257, 0.7573]], "relaxed_in": "r²SCAN", "starting_structure": "a calculated one from the Open Quantum Materials Database"}, "ground_state": {"method": "r²SCAN", "program": "dft", "energy_above_hull_meV_per_atom": null, "magnetic_order": "ferromagnetic"}, "notes_on_the_results": {"notes": ["In this calculation it is a metal.", "All of one atom's couplings add up to: V1 +10.3, V2 +31.4 meV. The model fades them out between 12 and 24 Å, and each sum is of the faded ones, though the chief couplings are given whole. Couplings that aren't listed change these sums markedly.", "This order isn't quite stable in the model, but cooling it in UppASD finds nothing that is lower by a thousandth of its energy. But the DFT code, with all the couplings that its k-mesh gives and none faded out, warned that the order is unstable. So it is doubtful that the order holds, though the model keeps it.", "Moments this small change their size as they turn, which the model leaves out, so the temperatures may be wrong by a factor of two or more. Couplings that oppose this order cancel 45% of those that favour it. The Monte Carlo's figure is sensitive to errors in that share.", "Since this order isn't stable in the model, it has no magnons.", "The response is on a k-mesh of 864 points, with a smearing of 0.1 eV.", "A metal's distant couplings converge slowly. In our test on 142 metals of up to 16 atoms, by the force theorem, a k-mesh 1.5 times as fine, with the couplings faded out by 36 Å, changed the mean-field temperature by a median 1%. It changed those stiffnesses and magnon speeds that we would give as values by a median 3%, and one in ten by over 14%, and it reversed the order's stability against small turns in 9 of the metals.", "The remaining notes are on the crystal's structure and ground state.", "The energy above the hull isn't given, since it didn't pass our checks.", "DFT often gives a metal weak moments that the real one lacks, so this one's may not be real."]}, "run_times": {"this_property": ["r²SCAN single point (8 atoms, 128 k-points, spin-polarised, light settings): 11 s on 4 vCPUs (AMD EPYC).", "r²SCAN single point with exchange couplings (8 atoms, 864 k-points, spin-polarised): 22 min on 8 vCPUs (Intel Xeon).", "UppASD, classical Heisenberg Monte Carlo temperature scan with the model's ground state (4 spins and 3,998 couplings per cell, supercells of some thousands of spins): 8.3 min on 4 vCPUs (Intel Xeon).", "Together these used 3.5 vCPU-hours."]}}